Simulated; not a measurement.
{"formula": "AgCu2SbSe4", "space_group": "I-42m", "property": "surface energy and work function", "of": {"face": "(1 0 2)", "termination": "2 Se, with AgCu2Sb at 0.13 Å beneath it as cut"}, "method": {"name": "r²SCAN on a slab", "program": "dft", "known_error": "In our r²SCAN tests, work functions were 0.2 eV too low on average and up to 0.7 (37 faces of 16 crystals), and five elements' mean surface energies within 21% of measurement; compounds' are untested."}, "notes": ["The surface stress is rough: in our test on one face of a metal, it went from 0.8 to 1.9 N/m with the mesh and the thickness.", "The cut breaks 4.2 Cu–Se (2.41 Å), 2.1 Ag–Se (2.64 Å) and 2.1 Sb–Se (2.58 Å) bonds per nm², for the two new faces together.", "The slab is bare and stoichiometric. A learned potential (PET-OMat) chose its cut and starting positions, from which r²SCAN relaxed it. A reconstruction may have been missed, and no other thickness was tried.", "The values leave out spin–orbit coupling.", "The remaining notes are on the crystal's structure and ground state.", "r²SCAN puts Cu's and Ag's filled d levels too high, so such a compound's gap is typically 0.6 to 1.1 eV too narrow, and can close."], "caution": "Some of these results are doubtful; see the notes after them.", "values": {"surface_energy_J_per_m2": 0.3, "work_function_eV": 5.43, "tensile_surface_stress_averaged_over_directions_N_per_m": 0.6, "outer_atoms_move_out_from_slab_middle_A": {"Se": {"least": -0.19, "greatest": 0.13}}}, "structure": {"cell": {"a": 5.849, "c": 11.297}, "sites": [["Ag", "2a", 0, 0, 0], ["Cu", "4d", 0, 0.5, 0.25], ["Sb", "2b", 0, 0, 0.5], ["Se", "8i", 0.245, 0.245, 0.3594]], "relaxed_in": "r²SCAN", "starting_structure": "a calculated one from the Alexandria database", "slab": {"atoms": 48, "thickness_A": 12.2, "surface_cell": {"a": 5.85, "b": 16.26, "gamma": 90.0}}}, "ground_state": {"method": "r²SCAN", "program": "dft", "energy_above_hull_meV_per_atom": 15, "magnetic_order": "none"}, "notes_on_the_results": {"notes": ["The atoms of so soft a crystal can stay where the learned potential left them, with forces under the limit, so the outer atoms' moves are unsure."]}, "run_times": {"this_property": ["The learned potential PET-OMat, first guess at the structure, which DFT may not use (8 atoms): 11 s on 4 vCPUs (AMD EPYC).", "The learned potential PET-OMat, screening and relaxations of candidate slabs, 3 runs (at most 112 atoms): from 44 s (1 face) to 3.9 min (13 faces) on 16 vCPUs, summing to 5.7 min.", "r²SCAN relaxation in a fixed cell, 4 runs (cell with vacuum): from 40 s (24 atoms, 49 k-points, 5 steps) to 3.5 min (48 atoms, 21 k-points, 6 steps) on 16 vCPUs (AMD EPYC), summing to 10 min.", "r²SCAN single point, 6 runs: from 53 s (24 atoms, 100 k-points, cell with vacuum) to 2.7 min (48 atoms, 40 k-points, cell with vacuum) on 16 vCPUs (AMD EPYC), summing to 11 min.", "r²SCAN single point, 2 runs (8 atoms): 1.7 min (1,200 k-points) and 3.0 min (1,040 k-points) on 4 vCPUs (AMD EPYC).", "r²SCAN single point with band energies, 2 runs (cell with vacuum): 70 s (24 atoms, 100 k-points, bands at 28 k-points) and 3.4 min (48 atoms, 50 k-points, bands at 18 k-points) on 16 vCPUs (AMD EPYC).", "Together these used 8.6 vCPU-hours.", "These runs were for 4 cuts of its faces together."]}}